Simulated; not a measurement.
{"formula": "Ca3Pd2Zn2P4", "space_group": "P-3m1", "property": "electric field gradients and quadrupole couplings", "method": {"name": "r²SCAN", "program": "dft", "known_error": "In our tests on 74 crystals, 83 quadrupole couplings of various elements lay typically 10% from the measured ones, and within 25% four times in five, though small ones can be far off."}, "notes": ["The gradients are for atoms at rest. Vzz is the tensor's principal value of largest size. A coupling is the size of eQVzz/h, for the isotope's tabulated quadrupole moment Q (Stone, IAEA, INDC(NDS)-0833, 2021). A site's number counts its element's sites in the structure's order."], "structure": {"cell": {"a": 4.046, "c": 15.158}, "sites": [["Ca", "1a", 0, 0, 0], ["Ca", "2c", 0, 0, 0.2757], ["Pd", "2d", "1/3", "2/3", 0.1373], ["Zn", "2d", "1/3", "2/3", 0.5598], ["P", "2d", "1/3", "2/3", 0.3943], ["P", "2d", "1/3", "2/3", 0.8602]], "relaxed_in": "r²SCAN", "starting_structure": "a calculated one, made by putting other elements into a structure from the Materials Project or the Crystallography Open Database and relaxing it with the learned potential PET-OMat"}, "values": {"sites": {"Ca1": {"Vzz_1e21_V_per_m2": -0.86, "asymmetry": 0.0, "isotope": "43Ca", "quadrupole_coupling_size_MHz": 0.851, "highest_NQR_line_MHz": 0.182}, "Ca2": {"Vzz_1e21_V_per_m2": -0.4, "asymmetry": 0.0, "isotope": "43Ca", "quadrupole_coupling_size_MHz": 0.398, "highest_NQR_line_MHz": 0.085}, "Pd": {"Vzz_1e21_V_per_m2": null}, "Zn": {"Vzz_1e21_V_per_m2": 0.87, "asymmetry": 0.0, "Vzz_axis": "along c (towards a neighbouring P)", "isotope": "67Zn", "quadrupole_coupling_size_MHz": 2.58, "highest_NQR_line_MHz": 0.773}, "P1": {"Vzz_1e21_V_per_m2": -0.98, "asymmetry": 0.0}, "P2": {"Vzz_1e21_V_per_m2": -3.54, "asymmetry": 0.0}}}, "ground_state": {"method": "r²SCAN", "program": "dft", "energy_above_hull_meV_per_atom": 14, "magnetic_order": "none"}, "notes_on_the_results": {"notes": ["In 10²¹ V/m², Vzz comes out as +6.41 (asymmetry 0.00) at Pd. That isn't given as a value, since it's what is left of large parts that cancel, on which our codes have disagreed.", "At Ca1, Ca2, P1 and P2, a coarser mesh of k-points may change the gradient by up to a quarter, or by 0.04 × 10²¹ V/m² where it is small."]}, "run_times": {"this_property": ["r²SCAN single point with electric field gradients (11 atoms, 1,215 k-points): 9 s on 16 vCPUs (AMD EPYC).", "r²SCAN single point with electric field gradients (11 atoms, 576 k-points): 24 s on 4 vCPUs (AMD EPYC).", "Together these used 4.0 vCPU-minutes."]}}